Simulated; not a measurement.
{"formula": "CaAg3Pd4O12", "space_group": "Im-3", "property": "magnetic ground state among collinear orders", "method": {"name": "r²SCAN", "program": "dft", "known_error": "On oxides and halides that come out as metals without a U in our tests, it told rightly whether a magnet has a net moment or is an antiferromagnet in 25 of 44, and gave moments to 32 of 38 that have no magnetic order. Its competing phases and elements may have used any of our builds. Put on one zero, their energies agreed within 0.13 meV per atom in nine of ten, but about one magnetic run in fifty ended in another state."}, "caution": "Some of these results are doubtful; see the notes after them.", "values": {"magnetic_order": "none", "kind_of_order_is_decided_in_this_method": true, "net_moment_μB_per_formula_unit": 0.0}, "structure": {"cell": {"a": 7.658}, "sites": [["Ag", "6b", 0, 0.5, 0.5], ["Ca", "2a", 0, 0, 0], ["Pd", "8c", 0.25, 0.25, 0.25], ["O", "24g", 0, 0.174, 0.2982]], "relaxed_in": "r²SCAN", "starting_structure": "a calculated one from the Open Quantum Materials Database"}, "ground_state": {"method": "r²SCAN", "program": "dft", "energy_above_hull_meV_per_atom": 42}, "notes_on_the_results": {"notes": ["No lower state came from starting with parallel or opposed spins. The first, coarse run had moments, which died in the relaxation.", "The ground state's Fermi level lies about 0.3 eV above a gap of about 0.4 eV, with 3 electrons between them for every 20 atoms.", "By the formula's charges, there are holes on its Ag or its anions, which r²SCAN may spread too far. So the real crystal may have moments or a gap, as most other salts with such holes do in our calculations."]}}